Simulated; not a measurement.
{"formula": "La3Ga", "space_group": "Pm-3m", "property": "electric field gradients and quadrupole couplings", "method": {"name": "r²SCAN", "program": "dft", "known_error": "In our tests on 74 crystals, 83 quadrupole couplings of various elements lay typically 10% from the measured ones, and within 25% four times in five, though small ones can be far off."}, "notes": ["The gradients are for atoms at rest. Vzz is the tensor's principal value of largest size. A coupling is the size of eQVzz/h, for the isotope's tabulated quadrupole moment Q (Stone, IAEA, INDC(NDS)-0833, 2021).", "The remaining notes are on the crystal's structure and ground state.", "A real form can lie above another if it is made at high pressure or temperature. DFT can also misrank two forms, as r²SCAN puts rutile above anatase, and hcp Co above bcc."], "values": {"sites": {"La": {"Vzz_1e21_V_per_m2": 16.5, "asymmetry": 0.0, "Vzz_axis": "along ⟨100⟩", "isotope": "139La", "quadrupole_coupling_size_MHz": 82.1, "highest_NQR_line_MHz": 17.6}, "Ga": {"Vzz_1e21_V_per_m2": 0.0}}}, "structure": {"cell": {"a": 4.933}, "sites": [["La", "3c", 0, 0.5, 0.5], ["Ga", "1a", 0, 0, 0]], "relaxed_in": "r²SCAN", "starting_structure": "a calculated one from the Materials Project"}, "ground_state": {"method": "r²SCAN", "program": "dft", "energy_above_hull_meV_per_atom": 72, "magnetic_order": "none"}, "notes_on_the_results": {"notes": ["Among the atoms of La, Vzz lies along 3 different directions.", "The remaining notes are on the crystal's structure and ground state.", "The crystal lies 72 meV per atom above another structure of this formula, one from our own calculations in space group P2_1/c."]}, "run_times": {"this_property": ["r²SCAN single point with electric field gradients, 2 runs (4 atoms): 12 s (3,456 k-points) and 20 s (8,788 k-points) on 4 vCPUs (AMD EPYC)."]}}